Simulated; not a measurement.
{"formula": "BaCoOS", "space_group": "Cmcm", "property": "relaxed structure and formation energy", "method": {"name": "r²SCAN", "program": "dft", "known_error": "On compounds other than oxides and halides in our tests, it missed measured formation enthalpies by 0.06 eV per atom and volumes by 1.6% on average. Its competing phases and elements may have used one too. Put on one zero, their energies agreed within 0.13 meV per atom in nine of ten, but about one magnetic run in fifty ended in another state."}, "notes": ["A learned potential took the relaxation's first steps, and DFT finished it. No distortion of lower symmetry was looked for, except any that an order of spins or orbitals brings, so the crystal may be unstable against one.", "The hull is built from a list of measured and predicted phases of these elements, in the same method. Most of those were relaxed by a learned potential and then loosely by DFT, which in a few left the potential's cell as it was.", "In our tests the cohesive energies of 22 transition metals missed by 0.4 eV per atom on average, and a compound carries its elements' errors in proportion.", "Our list of phases has no other structure of this formula, so none was compared.", "Its gap is called direct or indirect in the zone of the magnetic cell, which is twice as large as the crystal's primitive cell and folds its bands.", "r²SCAN can choose the wrong magnetic order, or give one to a crystal that really has none.", "r²SCAN puts the magnetic metals Cr, Fe and Co too low in energy beside many of their compounds, so this crystal's energy above the hull may be too high."], "caution": "Some of these results are doubtful; see the notes after them.", "structure": {"cell": {"a": 3.961, "b": 12.708, "c": 6.089}, "sites": [["Ba", "4c", 0, 0.386, 0.25], ["Co", "4c", 0, 0.0939, 0.25], ["O", "4a", 0, 0, 0], ["S", "4c", 0, 0.6874, 0.25]], "relaxed_in": "r²SCAN", "before_relaxation": {"source": "a calculated one from the Materials Project", "space_group": "Cmcm", "cell": {"a": 4.035, "b": 12.914, "c": 6.18}, "sites": [["Ba", "4c", 0, 0.3864, 0.25], ["Co", "4c", 0, 0.0944, 0.25], ["O", "4a", 0, 0, 0], ["S", "4c", 0, 0.6904, 0.25]]}}, "values": {"formation_energy_eV_per_atom": -1.815, "energy_above_hull_meV_per_atom": 15, "cohesive_energy_eV_per_atom": 4.95, "band_gap_eV": 1.3, "gap_is_direct": false, "least_direct_gap_eV": 1.33, "density_g_per_cm3": 5.29, "volume_Å3_per_atom": 19.16, "magnetic_order": "antiferromagnetic", "kind_of_order_is_decided_in_this_method": true, "net_moment_μB_per_formula_unit": 0.0, "dimensions_of_bonding": 3, "is_polar": false, "nearest_neighbours_Å": {"Co–O": 1.93, "Co–S": 2.31, "Ba–O": 2.89}, "neighbours": {"Ba": "4 O at 2.89 Å and 4 S (2 at 3.18 and 2 at 3.21 Å) [1 more S at 3.83 Å]", "Co": "2 O at 1.93 Å (104° apart) and 2 S at 2.31 Å [CoO₂S₂ tetrahedron, angles 104 to 118°]", "O": "2 Co at 1.93 Å (180° apart) and 4 Ba at 2.89 Å", "S": "2 Co at 2.31 Å (118° apart) and 4 Ba (2 at 3.18 and 2 at 3.21 Å)"}, "shortest_distances_of_other_pairs_Å": {"Ba–Co": 3.3, "Co–Co": 3.87, "Ba–Ba": 3.96}, "lowest_mixture_of_other_formulas": [{"formula": "BaS", "space_group": "Fm-3m", "share_of_atoms": 0.375, "formation_energy_eV_per_atom": -2.428, "structure_is_from": "the Materials Project"}, {"formula": "BaSO4", "space_group": "Pnma", "share_of_atoms": 0.375, "formation_energy_eV_per_atom": -2.453, "structure_is_from": "the Materials Project"}, {"formula": "Co", "share_of_atoms": 0.25}], "energy_above_that_mixture_meV_per_atom": 15}, "measured": ["The measured magnetic order is antiferromagnetic, at 100 K, by neutron diffraction, on a single crystal (Song et al., arXiv:1911.03076, 2019).", "The measured ordered moment of its Co atoms is 2.75 μB, at 3.5 K, by neutron diffraction, on a powder (Salter et al., Inorganic Chemistry, 2016).", "The measured Néel temperature is 222 K, from specific heat and magnetic susceptibility (Valldor et al., Chemistry – A European Journal, 2015).", "A real order can be non-collinear, or repeat over a longer distance than any of the few arrangements that are calculated.", "An ordered moment that is measured by neutrons includes the orbital part, and in an antiferromagnet is lowered by zero-point fluctuations of the spins, while a calculated one is the spin within a sphere.", "Measured: band gap 1.3 eV (single crystal, 295 K, optical conductivity from reflectance)."], "notes_on_the_results": {"notes": ["Through its 4 O and 4 S, Ba shares faces with 2 Ba, edges with 6 Ba and 7 Co, and corners with 6 Ba and 2 Co. Through its 2 O and 2 S, Co shares edges with 7 Ba, and corners with 2 Ba and 4 Co (Co–O/S–Co 118 to 180°).", "The formation energy is relative to bcc Ba, ferromagnetic fcc Co (lower in r²SCAN than its usual form), O₂ molecules and orthorhombic S₈.", "The relaxed crystal is itself among the listed phases, one from the Materials Project, and the Materials Project or the COD lists a sample in its space group.", "Without a U, the gap in r²SCAN of a compound with moments on an open d shell can be several times too narrow."]}, "run_times": {"relaxation_and_ground_state": ["r²SCAN single point, 10 runs: from 7 s (8 atoms, 60 k-points, spin-polarised) to 20 s (8 atoms, 360 k-points, spin-polarised) on 4 vCPUs (AMD EPYC), summing to 2.1 min.", "r²SCAN single point, 6 runs (16 atoms, spin-polarised): from 6 s (72 k-points, light settings) to 12 s (96 k-points, light settings) on 16 vCPUs (AMD EPYC), summing to 51 s.", "r²SCAN relaxation, 2 runs (spin-polarised, 6 steps): 7 s (8 atoms, 144 k-points) and 7 s (16 atoms, 36 k-points) on 16 vCPUs (AMD EPYC).", "r²SCAN single point with band energies, 3 runs (16 atoms, 120 k-points, spin-polarised): from 12 s (bands at 15 k-points) to 20 s (bands at 98 k-points) on 16 vCPUs (AMD EPYC), summing to 45 s.", "Together these used 38 vCPU-minutes."]}}